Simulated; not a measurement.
{"formula": "C28H14I2N4S12", "space_group": "P-1", "property": "orbital make-up of the electronic states", "method": {"name": "r²SCAN+rVV10, with Löwdin's projections of the states", "program": "our DFT code", "known_error": "In our tests on 61 crystals, our DFT code and VASP agreed within 0.05 eV on a centre and 1 point on a share nine times in ten, but another choice of orbitals often changes a share by 10 to 60% of itself, and typically moves a centre by 0.1 eV, or by 0.3 for an early metal's d and 0.7 for a metal's p."}, "notes": ["Our DFT code projects the states on free atoms' orbitals, made orthogonal by Löwdin's method, and our own script averages over energy, so counts and shares are approximate.", "A shell's centre is the mean energy of the middle 80% of its filled states, over all its element's atoms, and its marks are the means around their 10% and 90% points. Its count includes its share of the bonds, so a formally empty shell has one too.", "What a shell has below the lowest energy that is counted, as in the 2s bands of N, O and F, is left out, so its count can be short.", "Energies are from the Fermi level, and states are counted down to −12 eV. A shell may have gaps between its marks, so its centre is a mean and needn't be a level. Weight in a distant band can pull a mark far out, and the centre too.", "Densities of states are of both spins, and are converged to about 5%, except beside narrow peaks and in dips. Those at the Fermi level are averaged over about 0.1 eV, so beside a steep edge they take in its tail.", "The rest of the states lies in shells that aren't named, such as most elements' outer s, or in no orbital, as between the atoms.", "These states are calculated without spin–orbit coupling, which would split I 5p.", "The remaining notes are on the crystal's structure and ground state.", "Without a U, r²SCAN+rVV10 can turn an insulating salt or complex with moments into a metal.", "r²SCAN+rVV10 can give a metal moments that are too large, or that the real one lacks, and can choose the wrong order."], "caution": "The crystal's structure or ground state is in some doubt; see the notes after the results.", "structure": {"cell": {"a": 8.109, "b": 8.36, "c": 12.472, "alpha": 81.88, "beta": 82.77, "gamma": 80.78}, "sites": [["C", "2i", 0.0104, 0.0708, 0.39], ["C", "2i", 0.0205, 0.1422, 0.2786], ["C", "2i", 0.0837, 0.891, 0.7942], ["C", "2i", 0.0971, 0.0467, 0.5711], ["C", "2i", 0.1078, 0.1155, 0.4644], ["C", "2i", 0.1394, 0.246, 0.2379], ["C", "2i", 0.1991, 0.3072, 0.9173], ["C", "2i", 0.2264, 0.4695, 0.9477], ["C", "2i", 0.2375, 0.4699, 0.7094], ["C", "2i", 0.3403, 0.6474, 0.5348], ["C", "2i", 0.3507, 0.5532, 0.7408], ["C", "2i", 0.35, 0.828, 0.2279], ["C", "2i", 0.364, 0.7241, 0.4307], ["C", "2i", 0.4599, 0.9112, 0.2604], ["H", "2i", 0.0999, 0.2555, 0.9726], ["H", "2i", 0.1167, 0.5627, 0.9372], ["H", "2i", 0.1698, 0.085, 0.6276], ["H", "2i", 0.1906, 0.2064, 0.4369], ["H", "2i", 0.2539, 0.4547, 0.0324], ["H", "2i", 0.3133, 0.2187, 0.9201], ["H", "2i", 0.4748, -0.0026, 0.7904], ["N", "2i", 0.1718, 0.9191, 0.8538], ["N", "2i", 0.2419, 0.3296, 0.2075], ["S", "2i", 0.1234, 0.3253, 0.7848], ["S", "2i", 0.2004, 0.5072, 0.5724], ["S", "2i", 0.2617, 0.6861, 0.3241], ["S", "2i", 0.4087, 0.5448, 0.8712], ["S", "2i", 0.4445, 0.6872, 0.6396], ["S", "2i", 0.4986, 0.8698, 0.3953], ["I", "2i", 0.2808, 0.8607, 0.0704]], "relaxed_in": "r²SCAN+rVV10", "starting_structure": "a measured one from the Crystallography Open Database"}, "values": {"filled_shells": {"C 2p": {"electrons_per_atom": 2.5, "centre_eV": -6.24, "lower_mark_eV": -9.8, "upper_mark_eV": -2.8}, "H 1s": {"electrons_per_atom": 0.6, "centre_eV": -6.98, "lower_mark_eV": -10.0, "upper_mark_eV": -4.3}, "N 2p": {"electrons_per_atom": 3.5, "centre_eV": -4.89, "lower_mark_eV": -6.3, "upper_mark_eV": -3.0}, "S 3p": {"electrons_per_atom": 3.7, "centre_eV": -4.94, "lower_mark_eV": -8.7, "upper_mark_eV": -1.7}, "I 5p": {"electrons_per_atom": 4.8, "centre_eV": -3.32, "lower_mark_eV": -6.6, "upper_mark_eV": -2.1}}, "states_at_the_fermi_level_per_eV_per_atom": 0.12, "mean_states_per_eV_per_atom_in_ranges_from_the_fermi_level": {"−1.5 to 0 eV": 0.1, "−0.3 to 0 eV": 0.059, "0 to 0.3 eV": 0.11, "0 to 1.5 eV": 0.022}, "shares_at_the_fermi_level_percent": {"C 2p": 49, "S 3p": 35, "N 2p": 13, "I 5p": 1, "the rest": 2}, "states_at_the_fermi_level_per_eV_per_atom_of_its_element": {"C 2p": 0.13, "H 1s": 0.001, "N 2p": 0.25, "S 3p": 0.21, "I 5p": 0.03}}, "ground_state": {"method": "r²SCAN+rVV10", "program": "our DFT code", "energy_above_hull_meV_per_atom": 378, "magnetic_order": "ferromagnetic", "kind_of_order_is_decided_in_this_method": false}, "notes_on_the_results": {"notes": ["Within 1.5 eV of the Fermi level the density of states, per eV and atom and averaged over about 0.1 eV, is highest (0.22) at −1.25 eV. It stays above half of that from −1.43 to −1.07 eV. Unaveraged, it is under 0.002, as in a gap or a very light band, from about +0.23 to +1.52 eV.", "The remaining notes are on the crystal's structure and ground state.", "The magnetic order is undecided, since a rougher run with opposed spins, which are slight within the atomic spheres, ended near or below parallel spins and wasn't followed up.", "The ground state's Fermi level lies about 0.7 eV above a gap of about 0.3 eV, with 4 electrons between them for every 60 atoms, and about 0.2 eV below a gap of about 1.4 eV, with 2 holes between them for every 60 atoms."]}, "run_times": {"this_property": ["Our DFT code, r²SCAN+rVV10 single point with density of states (60 atoms, 75 k-points, 432-point k-mesh for the density of states, spin-polarised): 18 min on 16 vCPUs (AMD EPYC)."]}}